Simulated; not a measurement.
{"property": "adsorption energy beyond DFT", "adsorbate": "HCl", "adsorbate_name": "hydrogen chloride", "adsorbate_formula": "HCl", "surface": "α-cristobalite SiO₂(101) with 4.9 single silanols per nm²", "series": ["Adsorption of the hydrides of Si, P, S and Cl on α-cristobalite SiO₂(101) with 4.9 single silanols per nm², changing the element", "Adsorption of the hydrogen halides on α-cristobalite SiO₂(101) with 4.9 single silanols per nm², changing the halogen", "Adsorption of chlorinating gases on α-cristobalite SiO₂(101) with 4.9 single silanols per nm², changing the gas", "Adsorption of HCl on hydroxylated crystalline oxides, changing the oxide", "Adsorption of HCl on hydroxylated SiO₂, changing its form and face", "Adsorption of HCl on the metals, nitrides and oxides that meet in selective deposition, changing the surface", "Adsorption of HCl on α-cristobalite SiO₂(101), changing how the surface is ended"], "definition": "The energy of the slab with one adsorbate, less those of the relaxed clean slab and the free adsorbate, so that a negative one means binding. It has no zero-point, thermal or spin–orbit term.", "slab": "The slab was cut from the bulk crystal, with two sheets of tetrahedra. Its lowest layers are held at the bulk's places, and their cut bonds are capped with H. Its top was annealed with the learned potential PET-MAD-S 1.6, and r²SCAN+rVV10 then chose among several forms. Its cell has 64 O, 32 Si and 16 H, and one adsorbate on one side, which is 0.61 per nm².", "structures": "A value beyond DFT is from single points on r²SCAN+rVV10's lattice and structures, and not at its own minimum. The structure with the adsorbate is the lowest found in which it stays whole, from poses that learned potentials proposed. No atom of it is within bonding distance of the surface. It donates 1 hydrogen bond and accepts 2 hydrogen bonds.", "methods": {"RPA": "Exact exchange and the RPA's correlation on PBEsol's orbitals, with PAW, cutoffs of 570 eV for the orbitals and 200 eV for the response, and the DFT code's own corrections for that cutoff and for the mesh. It takes the whole slab, without spin, in a cell 20 Å high, with the Γ point, and the free adsorbate in a box. rSE adds renormalised single excitations.", "CCSD(T)-corrected": "The slab's value in RPA+rSE, plus CCSD(T)'s less RPA+rSE's on the slab's atoms that lie round the adsorbate, which are cut alike from the clean slab. With H on their 13 cut bonds they make a cluster of 3 separate pieces, H14O10Si6 and 2 × H2O. CCSD(T) is MP2, extrapolated from triple- and quadruple-zeta sets with half of the counterpoise correction, plus its difference from MP2 in the smaller set, with frozen cores, frozen natural orbitals and a tolerance of 1 meV. The sets are correlation-consistent, with diffuse functions on Cl and O. The cluster's RPA is extrapolated like its MP2, and its functionals take the larger set.", "the functionals": "Plane-wave PAW DFT, with a dipole correction and Gaussian smearing of 0.01 eV, extrapolated to none. r²SCAN+rVV10 relaxed the slabs at a cutoff of 570 eV with the Γ point. rev-vdW-DF2, RPBE-D3, HSE06-D3 and ωB97M-V are self-consistent single points on those structures, at 510 eV (570 for ωB97M-V). D3 is the dftd3 library's, with zero damping for RPBE and Becke–Johnson damping for HSE06. The free adsorbate is in a box, at Γ. The DFT code's cutoffs are the middle of a smooth edge, and its single points have its search for lower electronic states. The slab's runs have no spin, and that with the adsorbate was tested for a magnetic state."}, "known_errors": {"beyond DFT": "This sort of face and adsorbate is unchecked against measurements. Against 14 measured energies of small molecules on hydroxylated silica, CCSD(T)-corrected erred by 0.43 eV (79%) on average, nearly all by binding too strongly, which missed our marks; r²SCAN+rVV10 erred by 0.51 eV (95%) in the same cases. All but one set a powder against the best site of one patch of glass, which is a hollow or a strained Si. In tests of convergence alone, a finer mesh or a higher response cutoff moved the RPA by 0.01 eV (1%) on average. A larger cluster moved the corrected value by 0.01 eV (1%). It also keeps the difference between RPA+rSE in plane waves and in Gaussians, which was 0.02 eV (2%) on average and 0.09 eV at most.", "the functionals": "Against 14 measured energies of small molecules on hydroxylated silica, r²SCAN+rVV10 failed our check. It missed them by 0.51 eV on average (95% of their mean), mostly binding too strongly, and changes between like cases by 0.30 eV (326%). The other methods' errors in the energies were 83% in rev-vdW-DF2, 78% in RPBE-D3, 101% in HSE06-D3 and 93% in ωB97M-V. All but one of those cases set a powder against the best site of a small patch of glass, which has deep hollows and strained Si. They leave out additions across a Si–O bond, by a rule made after the first results. On quartz, the one crystal, r²SCAN+rVV10's error was 5%. None of those adsorbates had Cl. In 76 adsorptions of molecules on silicon and, less often, its oxide and nitride, mostly weak ones, the mean differences from our values corrected to CCSD(T) were 8% (0.05 eV) for r²SCAN+rVV10, 10% for rev-vdW-DF2, 12% for ωB97M-V, 15% for RPBE-D3 and 17% for HSE06-D3. In 70 random cases, two searches that were at least as thorough as this one differed by over 0.05 eV in five (by up to 1.2 eV, or about 50%), and in a sixth only one of them found a minimum with the molecule whole. So a lower structure is missed in a few per cent or more. In 25 cases, 1.3 to 2 times the area moved the energy by 0.02 eV on average (1%), and 0.19 at most. In 27 cases on nine crystalline faces, a slab half as thick again moved it by 0.01 eV on average (1%) and 0.08 at most, but on rutile TiO₂(110) the thickness moved it by up to 0.3 eV (12%)."}, "adsorption_energy_eV": {"CCSD(T)-corrected": -0.33, "RPA+rSE": -0.33, "RPA": -0.26, "r²SCAN+rVV10": -0.43, "rev-vdW-DF2": -0.4, "RPBE-D3": -0.33, "HSE06-D3": -0.45, "ωB97M-V": -0.33}, "agreement": "All the methods agree on the sign.", "by_how_much_each_binds_more_than_that_CCSD(T)_value_percent": {"RPA+rSE": 0, "RPA": -21, "r²SCAN+rVV10": 30, "rev-vdW-DF2": 21, "RPBE-D3": 0, "HSE06-D3": 36, "ωB97M-V": 0}, "parts_of_RPA+rSE_eV": {"without_correlation": 0.11, "RPA_correlation": -0.37, "single_excitations": -0.07}, "the_cluster": {"adsorption_energy_on_it_alone_eV": {"r²SCAN+rVV10": -0.39, "ωB97M-V": -0.29, "Hartree–Fock": 0.03, "MP2": -0.34, "RPA": -0.21, "RPA+rSE": -0.29, "CCSD(T)": -0.29}, "the_slab's_CCSD(T)_value_with_r²SCAN+rVV10_in_place_of_RPA+rSE_eV": -0.34, "whole_counterpoise_correction_of_extrapolated_MP2_eV": 0.011, "largest_T1_diagnostic": 0.012, "structure": {"about": "In Å, with z along the outward normal. The cluster's last 13 H are its caps.", "adsorbate": ["Cl 0.00 0.00 0.00", "H 0.97 -0.54 -0.76"], "cluster": ["O -1.15 -1.02 -4.59", "Si -0.36 0.38 -4.65", "Si 3.37 -2.79 -4.72", "O -1.33 1.62 -4.30", "O 2.35 -1.59 -4.37", "Si 4.48 1.34 -4.10", "O -0.87 -3.46 -3.66", "Si -1.79 -2.12 -3.58", "O 0.84 0.39 -3.55", "Si -1.58 2.77 -3.18", "Si 2.18 -0.45 -3.25", "O -0.31 3.77 -3.12", "O 3.44 0.55 -3.15", "O -1.95 -1.56 -2.08", "O -5.13 1.70 -2.13", "O 2.27 -4.48 -2.17", "H -1.25 -1.19 -1.53", "H -4.25 1.61 -1.75", "H 3.16 -4.55 -1.81", "O -1.92 2.13 -1.73", "O 1.99 -1.19 -1.79", "H -1.26 1.60 -1.27", "H 2.04 -2.15 -1.77", "H 0.22 0.58 -6.00", "H 3.98 -2.54 -6.05", "H 2.64 -4.08 -4.77", "H 4.43 -2.78 -3.68", "H 4.01 1.15 -5.50", "H 5.84 0.77 -3.89", "H 4.58 2.78 -3.75", "H -0.93 -4.38 -3.91", "H -3.14 -2.54 -4.03", "H -2.80 3.52 -3.55", "H 0.31 4.22 -3.70", "H -5.26 1.31 -3.00", "H 2.14 -4.91 -3.02"]}}, "run_times": ["r²SCAN+rVV10 and ωB97M-V on capped clusters or the free adsorbate, in a quadruple-zeta basis, in the DFT code (38 atoms): 12 s on one H200.", "r²SCAN+rVV10 and ωB97M-V on capped clusters or the free adsorbate, in a quadruple-zeta basis, in the DFT code (2 atoms): 3 s on 16 vCPUs (AMD EPYC).", "MP2 on capped clusters or the adsorbate, in triple- and quadruple-zeta bases, in the DFT code (38 atoms): 84 s on one H200.", "MP2 on capped clusters or the adsorbate, in triple- and quadruple-zeta bases, in the DFT code (2 atoms): 4 s on 16 vCPUs (AMD EPYC).", "the RPA on PBEsol's orbitals, for capped clusters or the adsorbate, in triple- and quadruple-zeta bases, in the DFT code (38 atoms): 81 s on one H200.", "the RPA on PBEsol's orbitals, for capped clusters or the adsorbate, in triple- and quadruple-zeta bases, in the DFT code (2 atoms): 3 s on 16 vCPUs (AMD EPYC).", "CCSD(T) on capped clusters or the free adsorbate, in a triple-zeta basis, in the DFT code (38 atoms): 32 s on one H200.", "CCSD(T) on capped clusters or the free adsorbate, in a triple-zeta basis, in the DFT code (2 atoms): 2 s on 16 vCPUs (AMD EPYC).", "the RPA on PBEsol's orbitals, in the DFT code, 3 runs (2 to 114 atoms): 21 to 68 s each on one H200."]}